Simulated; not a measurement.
{"fragment": "CH3Br", "formula": "CH3Br", "face": "C54-TiSi₂(131)", "about": "Part of a network of reactions for the thermal atomic layer deposition of TiSi2 on itself. The slab was cut from the crystal at rev-vdW-DF2's lattice (a = 4.805, b = 8.267, c = 8.541 Å), and is 7.5 Å thick, with its lowest 50% of atoms held and Si and Ti outermost. In rev-vdW-DF2 its surface energy is 10% above that of the lowest face that was tried, (111), at chemical potentials midway between those of the film's equilibria with its two neighbouring solids. In rev-vdW-DF2's tests of this slab with Cl, CO and an adatom, a finer k-mesh than the energies' moved an energy of adsorption by up to 0.01 eV (0.8%), a wider cell (where the site was the same) by 0.008 eV (0.5%), and more held layers by 0.01 eV (0.7%), where the percentages are of those energies' mean size. By rev-vdW-DF2's static energies this ending would take up more Si even at the film's Si-poor limit, so a lone fragment here binds to a face that would probably be partly covered. The film is taken to be this form of the crystal, though it may grow in another, or be amorphous.", "method": "Plane-wave PAW DFT. rev-vdW-DF2 made the structures and vibrations, from starts that learned potentials proposed, and r²SCAN+rVV10, optB88-vdW and RPBE are single points on those structures. optB88-vdW is close kin to rev-vdW-DF2, so their agreement shows little, and RPBE has no dispersion, so it binds large fragments too weakly. A star marks what is adsorbed. Each fragment is alone in its cell on a clean face, where a film that grows is crowded and rough. Energies are electronic, with no zero-point energy unless they say so. The slab is Ti24Si48, with its lowest 36 atoms held, in a cell of 1.11 nm² by 25 Å, with a dipole correction. Its k-mesh is 2×2 shifted for structures and 3×3 shifted for energies, which are extrapolated from a Gaussian smearing of 0.2 eV. Each energy had a search for lower electronic states. rev-vdW-DF2's also tested for a magnet, and the other methods have spin only where it found one. Free molecules and solids were relaxed in rev-vdW-DF2 too, in cells and meshes of their own, and each method has one cutoff for them and the slab. Atoms count as bonded within 1.22 times the sum of their covalent radii plus 0.1 Å, and hollows of different stacking aren't told apart. Wavenumbers are with the slab held still, so by the reduced mass the stretch of a bond to one of its atoms is too low, by up to about half where that atom is much the lighter.", "search": "The learned potential PET-MAD relaxed 40 starts, which were made by docking it at random sites. It then tried 16 changes to the lowest. Another learned potential relaxed 96 more starts. DFT relaxed 5 of the proposed structures.", "known_errors": ["Against 9 binding energies of H, O and small molecules on Ru, Rh and Ir, derived from measurements, the mean absolute error was 0.33 eV (29% of the mean size) in rev-vdW-DF2, 0.49 (43%) in r²SCAN+rVV10, 0.33 (29%) in optB88-vdW and 0.29 (25%) in RPBE. In rev-vdW-DF2, all of them were too strong. RPBE's error is mostly that of NH₃ and two alkanes, which it binds too weakly or not at all. In rev-vdW-DF2, 7 differences between them of over 0.2 eV (0.61 on average) were 25% off, and 100% had the right sign. So rev-vdW-DF2 missed our pass mark (0.2 eV and 25%, with differences under 50% off and 85% right in sign). Trends between faces are barely tested. No measured case had a halogen, a precursor or a large ligand, or was on Mo or a compound.", "A random 75 early fragments were searched again, about three times as hard and from another seed. In rev-vdW-DF2 that found a state over 0.1 eV lower (3% of a mean formation energy) in 6 of them, by at most 0.8 eV. The larger ones among them had had about 50 to 65 starts on PET-MAD, where later ones have 112."], "adsorption_energy_eV": {"reaction": "CH3Br(g) → CH3Br*", "rev-vdW-DF2": -0.99, "r²SCAN+rVV10": -1.06, "optB88-vdW": -1.03, "RPBE": -0.4, "range": "0.66 eV, 76% of their mean size (0.07 eV without RPBE)", "signs": "agree"}, "formation_energy_eV": {"reaction": "CH4(g) + HBr(g) → CH3Br* + H2(g)", "rev-vdW-DF2": -0.23, "r²SCAN+rVV10": -0.21, "optB88-vdW": -0.3, "RPBE": 0.44, "range": "0.74 eV, 251% of their mean size (0.09 eV without RPBE)", "signs": "differ, but only by RPBE's"}, "desorption": {"about": "Whole, by detailed balance with an ideal gas, assuming that every collision sticks with no barrier, on 15 sites a nm². It may react sooner. The adsorbate's atoms vibrate harmonically on a rigid slab, with imaginary modes and those under 50 cm⁻¹ raised to that, which understates the entropy of what is loosely bound.", "°C": [200, 300, 400], "rev-vdW-DF2_zero_point_change_on_adsorbing_eV": 0.02, "free_energy_of_adsorption_at_10_Pa_eV": {"rev-vdW-DF2": [0.13, 0.35, 0.57], "r²SCAN+rVV10": [0.07, 0.29, 0.5], "optB88-vdW": [0.09, 0.31, 0.53], "RPBE": [0.73, 0.95, 1.16]}, "log10_rate_constant_per_s": {"rev-vdW-DF2": [5.3, 7.0, 8.1], "r²SCAN+rVV10": [4.6, 6.4, 7.6], "optB88-vdW": [4.9, 6.6, 7.8], "RPBE": [11.7, 12.2, 12.6], "range": [7.1, 5.8, 5.0], "range_without_RPBE": [0.7, 0.6, 0.5]}}, "in_rev-vdW-DF2": {"bonded": "Br to 1 Ti", "bonds_to_the_slab_Å": {"Br5–Ti(s)": [2.65]}, "own_bonds_Å": {"C1–H2": 1.09, "C1–H3": 1.09, "C1–H4": 1.09, "C1–Br5": 1.99}, "bader_charge_e": -0.02, "bader_charges_e": {"C1": -0.03, "H2": 0.06, "H3": 0.07, "H4": 0.07, "Br5": -0.19}, "work_function_eV": {"clean": 4.38, "with_it": 3.81}, "d_band_centre_of_the_bonded_atoms_when_clean_eV": 0.95, "largest_move_of_a_slab_atom_Å": 0.05, "wavenumbers_cm-1": "29 39 59 108 128 140 513 922 925 1257 1399 1408 2972 3090 3104", "poses_and_their_eV_above_it_on_the_structures_mesh": [["Br to 1 Ti", 0.0], ["Br to 1 Ti", 0.04]], "structure_Å": "C1 0.00 0.00 3.19; H2 0.11 0.04 4.28; H3 0.51 0.82 2.68; H4 -1.04 -0.11 2.87; Br5 0.93 -1.66 2.61; Ti(s) 0.69 -1.82 -0.02"}, "run_times": ["a search for a fragment's poses with the learned potential PET-MAD (77 atoms): 180 s on 16 vCPUs (AMD EPYC).", "relaxations with a learned potential, and not DFT (77 atoms): 38 s on one shared H100.", "rev-vdW-DF2 relaxation of a slab, 6 runs (72 to 77 atoms): 31 to 346 s each on 16 vCPUs (AMD EPYC, Intel Xeon).", "rev-vdW-DF2 single point on a slab, with a search for lower electronic states, 3 runs (72 to 77 atoms): 14 to 344 s each on 16 vCPUs (AMD EPYC).", "r²SCAN+rVV10 single point on a slab, with a search for lower electronic states, 2 runs (72 to 77 atoms): 104 to 177 s each on 16 vCPUs (AMD EPYC, Intel Xeon).", "optB88-vdW single point on a slab, with a search for lower electronic states, 2 runs (72 to 77 atoms): 31 to 54 s each on 16 vCPUs (AMD EPYC).", "RPBE single point on a slab, with a search for lower electronic states, 2 runs (72 to 77 atoms): 40 s each on 16 vCPUs (Intel Xeon).", "rev-vdW-DF2 force constants of an adsorbate by finite differences in the DFT code (77 atoms): 384 s on 16 vCPUs (AMD EPYC)."]}